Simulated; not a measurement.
{"formula": "KTlZrS3", "space_group": "P2_1/m", "property": "band gap", "method": {"name": "HSE06, without phonons or spin–orbit coupling, but for the values that name the coupling", "program": "dft", "known_error": "In our tests on 150 semiconductors to which it gave 1 to 4 eV, HSE06 missed the measured gap by 0.3 eV on average, and was up to about 1 eV too narrow in ionic ones."}, "notes": ["The change that spin–orbit coupling makes to the gap is from HSE06 made self-consistent with it.", "Coordinates of k are in the reciprocal axes of the conventional cell."], "structure": {"cell": {"a": 7.824, "b": 3.808, "c": 10.148, "beta": 96.46}, "sites": [["K", "2e", 0.2452, 0.25, 0.4729], ["Tl", "2e", 0.9502, 0.25, 0.8497], ["Zr", "2e", 0.5887, 0.25, 0.1703], ["S", "2e", 0.3161, 0.25, 0.9819], ["S", "2e", 0.5515, 0.25, 0.7073], ["S", "2e", 0.8679, 0.25, 0.3083]], "relaxed_in": "r²SCAN+rVV10", "starting_structure": "a calculated one, made by putting other elements into a structure from the Materials Project or the Crystallography Open Database and relaxing it with the learned potential PET-OMat"}, "values": {"band_gap_eV": 1.69, "gap_type": "indirect", "valence_top_at": "zone-boundary point k = (0.5, 0, 0)", "conduction_bottom_at": "Γ", "least_direct_gap_eV": 1.77, "least_direct_gap_at": "zone-boundary point k = (0.5, 0, 0)", "band_gap_with_spin_orbit_eV": 1.68, "least_direct_gap_with_spin_orbit_eV": 1.76}, "ground_state": {"method": "r²SCAN+rVV10", "program": "dft", "energy_above_hull_meV_per_atom": 0, "band_gap_eV": 1.26, "band_gap_with_spin_orbit_eV": 1.25, "magnetic_order": "none"}, "run_times": {"this_property": ["HSE06 single point with band energies (12 atoms, 70 k-points, bands at 7 k-points): 34 s on 16 vCPUs (AMD EPYC).", "HSE06 single point with band energies (12 atoms, 18 k-points, bands at 1 k-point): 7 s on 16 vCPUs (AMD EPYC).", "HSE06+SOC single point with band energies (12 atoms, 18 k-points, bands at 1 k-point): 66 s on 16 vCPUs (Intel Xeon).", "Together these used 29 vCPU-minutes."]}}